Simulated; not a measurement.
{"formula": "AsSe2", "space_group": "C2/m", "property": "phonon spectrum", "method": {"name": "harmonic phonons by finite displacements in r²SCAN+rVV10", "program": "Our DFT code for the forces and phonopy 4.13 for the interpolation, with our own scripts for the force constants and sums", "known_error": "In our tests of r²SCAN, 11 of 136 crystals with a measured structure had an imaginary mode, and in 7 crystals whose lowest mode was at 20i to 73i cm⁻¹, VASP's lay within 9 cm⁻¹ of it."}, "notes": ["The force constants are from frozen waves at 6 distinct wavevectors, on a superlattice that is at least 7 Å across.", "The LO–TO splitting is from Born charges and ε∞ found by perturbation theory in our DFT code with r²SCAN.", "The optical frequencies at Γ are without the shift of the longitudinal modes.", "The zone's boundary is listed only where a wave doubles the cell.", "The dispersion's lines are in the reciprocal axes of the conventional cell, and run from Γ up to the wave that doubles the primitive cell. A point with * is interpolated, which is least sure for the lowest branches, and can make a real mode imaginary. At ζ = 0 the longitudinal modes have their shift for that direction. On a superlattice under 10 Å across, a low mode with * can be off by half or more, as one was in our test of HfVGe.", "A negative frequency is an imaginary one.", "Wavevectors q are in the reciprocal axes of the conventional cell."], "caution": "Some of these results are doubtful; see the notes after them.", "values": {"has_imaginary_modes": true, "most_imaginary_frequency_cm-1": -78, "most_imaginary_at": "Γ", "highest_frequency_cm-1": 291, "optical_frequencies_at_gamma_cm-1": [-78, -16, 64, 74, 90, 116, 119, 139, 148, 164, 166, 197, 264, 265, 281], "highest_longitudinal_frequency_at_gamma_cm-1": 287, "frequencies_at_zone_boundary_cm-1": {"q = (0, 0, 1/2)": [-61, 12, 24, 34, 54, 58, 74, 108, 118, 125, 137, 146, 159, 179, 196, 266, 269, 283], "q = (1/2, 1/2, 1/2)": [-51, 37, 73, 78, 81, 94, 95, 105, 115, 124, 133, 137, 152, 159, 187, 266, 272, 275], "q = (1/2, 1/2, 0)": [-46, 37, 66, 71, 74, 85, 97, 106, 113, 126, 133, 137, 154, 154, 186, 263, 269, 272], "q = (1, 0, 0)": [-45, 7, 26, 30, 66, 67, 76, 95, 113, 125, 134, 148, 148, 202, 219, 264, 264, 288], "q = (1, 0, 1/2)": [-41, 23, 28, 37, 59, 73, 81, 95, 117, 128, 131, 149, 153, 173, 216, 267, 268, 291]}, "dispersion_cm-1": {"(ζ, 0, 0)": {"ζ = 0": [-78, -16, 0, 0, 0, 64, 74, 90, 116, 119, 141, 148, 164, 197, 214, 264, 265, 282], "ζ = 1/4*": [-73, -10, 6, 17, 19, 61, 74, 93, 116, 119, 139, 147, 164, 198, 215, 263, 265, 283], "ζ = 1/2*": [-62, 13, 21, 32, 34, 57, 77, 96, 117, 118, 138, 144, 161, 199, 217, 263, 265, 285], "ζ = 3/4*": [-51, 17, 20, 36, 55, 62, 78, 96, 114, 121, 138, 142, 155, 201, 219, 263, 265, 287], "ζ = 1": [-45, 7, 26, 30, 66, 67, 76, 95, 113, 125, 134, 148, 148, 202, 219, 264, 264, 288]}, "(0, ζ, 0)": {"ζ = 0": [-16, 0, 0, 0, 64, 74, 90, 116, 119, 139, 148, 164, 166, 185, 197, 264, 265, 281], "ζ = 1/4*": [-19, 43, 48, 84, 85, 98, 99, 107, 121, 126, 136, 140, 151, 161, 193, 263, 265, 277], "ζ = 1/2*": [-38, 24, 65, 76, 80, 86, 87, 110, 112, 125, 128, 142, 148, 158, 186, 263, 269, 272], "ζ = 3/4*": [38, 42, 59, 88, 94, 94, 102, 115, 119, 129, 133, 137, 142, 172, 186, 263, 265, 278], "ζ = 1": [-45, 7, 26, 30, 66, 67, 76, 95, 113, 125, 134, 148, 148, 202, 219, 264, 264, 288]}, "(0, 0, ζ)": {"ζ = 0": [-78, -16, 0, 0, 0, 64, 74, 90, 116, 119, 139, 148, 164, 173, 197, 264, 265, 284], "ζ = 1/8*": [-76, -13, 6, 11, 20, 64, 74, 93, 116, 120, 139, 148, 163, 174, 198, 264, 266, 284], "ζ = 1/4*": [-70, -4, 14, 23, 37, 62, 74, 99, 116, 122, 138, 147, 161, 175, 198, 265, 267, 284], "ζ = 3/8*": [-63, 10, 21, 31, 49, 59, 74, 105, 117, 125, 137, 146, 160, 178, 197, 266, 268, 284], "ζ = 1/2": [-61, 12, 24, 34, 54, 58, 74, 108, 118, 125, 137, 146, 159, 179, 196, 266, 269, 283]}}, "density_of_states": {"bin_width_cm-1": 20, "percent_of_modes": [1, 6, 5, 8, 13, 11, 14, 11, 4, 5, 1, 0, 0, 14, 2], "percent_imaginary": 3.5}, "mean_frequency_cm-1": null, "zero_point_energy_meV_per_atom": null, "vibrational_entropy_J_per_K_mol_atoms": null, "isochoric_heat_capacity_J_per_K_mol_atoms": null}, "structure": {"cell": {"a": 14.973, "b": 3.851, "c": 5.711, "beta": 111.29}, "sites": [["As", "4i", 0.1567, 0, 0.0564], ["Se", "4i", 0.2096, 0, 0.7109], ["Se", "4i", 0.4726, 0, 0.1706]], "relaxed_in": "r²SCAN+rVV10", "starting_structure": "a calculated one from the Alexandria database"}, "ground_state": {"method": "r²SCAN+rVV10", "program": "our DFT code", "energy_above_hull_meV_per_atom": 41, "magnetic_order": "none"}, "notes_on_the_results": {"notes": ["There are imaginary modes at 6 of the 6 wavevectors that were calculated. The lowest calculated mode is 78i cm⁻¹ at Γ. It has 67% of its kinetic energy on As and 33% on Se, and moves the atoms mostly along b. As moves furthest. So the crystal would distort at 0 K, unless zero-point motion prevents it. Heat can make such a structure stable, which harmonic phonons can't show.", "The sums over the modes don't count as values, since they need every mode to be real. With every imaginary mode, which is 3.5% of all, taken as a real one of the same size, the sums over the zone give a mean frequency of 133 cm⁻¹, a zero-point energy of 24.8 meV per atom, and at 298 K an entropy of 41.3 and a heat capacity of 23.9 J/(K·mol of atoms). The lowest gap in the spectrum runs from 219 to 263 cm⁻¹.", "The remaining notes are on the crystal's structure and ground state.", "Another structure of this formula, one from Alexandria in space group C2, lies 26 meV per atom below the crystal.", "At its size, the gap in r²SCAN+rVV10 is typically 20 to 40% too narrow, by our tests, and can be under half the real one."]}, "run_times": {"this_property": ["Our DFT code, r²SCAN+rVV10 single point (6 atoms, 384 k-points): 29 s on 4 vCPUs (AMD EPYC).", "Our DFT code, r²SCAN+rVV10 single point, 48 runs: from 15 s (6 atoms, 384 k-points) to 40 s (12 atoms, 192 k-points) on 16 vCPUs (AMD EPYC), summing to 21 min.", "Our DFT code, r²SCAN DFPT permittivity and Born charges with their ground state (6 atoms, 196 k-points, 1,176-point k-mesh for the density and further k-points of its own for the field's response): 83 s on 16 vCPUs (AMD EPYC).", "phonopy, phonon spectrum and thermal properties from given force constants (6 atoms): 2 s on 4 vCPUs (Intel Xeon).", "phonopy, phonon density of states from given force constants (6 atoms): 2 s on 4 vCPUs (Intel Xeon).", "phonopy, phonon dispersion from given force constants (6 atoms): 2 s on 4 vCPUs (Intel Xeon).", "Together these used 6.0 vCPU-hours."]}}